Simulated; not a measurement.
{"formula": "CsMnS3", "space_group": "P-1", "property": "lattice thermal conductivity", "of": {"temperature_K": 600}, "method": {"name": "the phonons' Boltzmann equation with three-phonon, four-phonon and isotope scattering but none by electrons or spins, and wave-like tunnelling between branches, on forces from r²SCAN+rVV10", "program": "The DFT code, phono3py 4.13 and FourPhonon 1.3, with our own scripts for the force constants", "known_error": "In our tests near 300 K, some in PBEsol, crystals that were too anharmonic for this method or had imaginary modes came out at 0.3 to 4 times the measured value."}, "notes": ["The crystal is taken as perfectly ordered, and any mixing of its elements on one kind of site, as in a solid solution, would usually lower the conductivity, and greatly if their masses differ widely.", "The forces are those of the ferromagnetic state that was calculated, at 0 K. Heat that the spins carry is left out, and so is their scattering of phonons. That scattering would lower the lattice's part, above all where the spins are disordered. In r²SCAN+rVV10 the crystal has no gap, or one of under 0.1 eV. Heat that electrons carry, which is most of a good metal's, is left out, and so is their scattering of phonons. In our test, InAs, InSb and black phosphorus, whose calculated gaps are under 0.1 eV, came within 13% of their measured conductivities. Cu, TiC and θ-TaN came within 15% of the lattice's part in published calculations that have that scattering, but W was 4 times as high. Al was about 2 to 3.5 times as high as published even without it. TiN, HfN, TaC and NbC, which were checked for their high values, were 4 to 9 times as high as published lattice parts.", "An element's sites are numbered in the order in which the structure lists them.", "The supercells' electrons are smeared by 0.2 eV, which weakens any anomaly that comes from the Fermi surface.", "Wavevectors q are in the reciprocal axes of the conventional cell.", "The remaining notes are on the crystal's structure and ground state.", "Without a U, r²SCAN+rVV10 can turn an insulating sulfide or selenide with moments into a metal, as r²SCAN did GaV₄S₈ in our tests, though most such metals had no gap in HSE06 either.", "r²SCAN+rVV10 can give a metal moments that are too large, or that the real one lacks, and can choose the wrong order."], "caution": "Some of these results are doubtful; see the notes after them.", "values": {"conductivity_W_per_m_K": null}, "structure": {"cell": {"a": 6.287, "b": 7.198, "c": 7.19, "alpha": 95.04, "beta": 108.85, "gamma": 114.37}, "sites": [["Cs", "2i", 0.2241, 0.3634, 0.1765], ["Mn", "2i", 0.2302, 0.9345, 0.5154], ["S", "2i", 0.1772, 0.6189, 0.5947], ["S", "2i", 0.1866, 0.1798, 0.6943], ["S", "2i", 0.3555, 0.9323, 0.2541]], "relaxed_in": "r²SCAN+rVV10", "starting_structure": "a calculated one from the Open Quantum Materials Database"}, "ground_state": {"method": "r²SCAN+rVV10", "program": "dft", "energy_above_hull_meV_per_atom": 61, "magnetic_order": "ferromagnetic", "kind_of_order_is_decided_in_this_method": false}, "notes_on_the_results": {"notes": ["The conductivity isn't settled, since in displacements as large as thermal motion's at 600 K the cubic forces are 33.2% of the harmonic ones, and we trust force constants of the lattice at rest only up to 30%. The fitted force constants give no imaginary phonon.", "Its phonons' widths are on average 13.1% of their frequencies, where we trust this perturbation theory only up to 8%. Without four-phonon scattering, whose calculated rates are unsure once they are so high, the mean width would be 7.4%. The solution itself came to 0.47 W/(m K), as a mean over directions. That and the figures below may be far off, and count as no values. In our tests, crystals that were too anharmonic mostly came out at 0.4 to 0.9 times their measured conductivities, but CuI at 4 times. The force constants were fitted to the forces in 142 randomly displaced supercells, without the long-range forces of Born charges, which need a gap.", "By direction, the solution came to 0.69 W/(m K) along a, 0.43 along b and 0.30 along c, and its principal values are 0.25, 0.46 and 0.71. The lowest lies 22° from c.", "The heat capacity is 1.49 MJ/(m³ K). In displacements as large as classical thermal motion's, the cubic forces are 33% of the harmonic ones. The strongest bonds set that figure, which says little of a loosely held atom. Over all the modes, most of which carry little heat, the phonons' widths are on average 13.1% of their frequencies, and would be 7.4% without four-phonon scattering. Four-phonon collisions make 31% of the scattering of those that carry the heat.", "Half of the heat is carried by phonons below 31 cm⁻¹, and nine tenths below 177, in a spectrum that reaches 456 and whose widest gap runs from 388 to 454. Half is carried by free paths of over 2.6 nm, in modes that hold 1.3% of the heat capacity. Half is carried by phonons that are faster than 1.6 km/s, and half by those that live longer than 1.5 ps. These medians follow whichever modes still carry the heat, so more scattering can raise them. Those figures are of the mean over directions. In the worst one, half of the heat is carried by modes that hold 0.50% of the heat capacity, and the carriers' velocities have a median component that way of 0.86 km/s, and their lifetimes a median of 2.0 ps. In the best, those are 1.3%, 1.3 km/s and 1.2 ps.", "By frequency, in steps of 50 cm⁻¹ from zero, the shares of the heat are 64, 13, 9, 5, 0, 2 and 4%, with 2% above 350. By branch, counted from the lowest at each wavevector, the first 6 carry 19, 20, 23, 3, 3 and 2%, and the other 24 together 31%.", "These are the 8 modes with the largest shares of the heat on this mesh of 891 wavevectors, each with its number of equivalent wavevectors, its frequency, speed and lifetime, and their joint share: branch 3 at q = (1/11, −1/9, 0), ×2, 22 cm⁻¹, 3.6 km/s, 8.5 ps, 2.9%; branch 3 at q = (1/11, 0, 0), ×2, 24 cm⁻¹, 4.0 km/s, 6.4 ps, 2.5%; branch 3 at q = (0, 0, 1/9), ×2, 16 cm⁻¹, 3.1 km/s, 9.2 ps, 2.2%; branch 3 at q = (1/11, 0, −1/9), ×2, 22 cm⁻¹, 3.7 km/s, 5.9 ps, 2.0%; branch 2 at q = (1/11, 0, 0), ×2, 11 cm⁻¹, 2.0 km/s, 19 ps, 1.8%; branch 2 at q = (0, 1/9, 0), ×2, 13 cm⁻¹, 2.1 km/s, 12 ps, 1.3%; branch 3 at q = (0, 1/9, 0), ×2, 20 cm⁻¹, 3.2 km/s, 4.4 ps, 1.2%; branch 1 at q = (0, 1/9, −1/9), ×2, 7 cm⁻¹, 2.6 km/s, 6.7 ps, 1.1%. The modes nearest Γ also stand for the longer waves that the mesh misses, so their shares, and those of the lowest frequencies, depend on the mesh. The four-phonon rates are sampled at random, so the lifetime and share of a mode that is scattered mostly that way can be far off.", "It would be 28% higher without four-phonon scattering, the same with one isotope of each element, and the same by relaxation times, which treat every collision as resisting the flow. Tunnelling between modes gives 48% of it, or 0.23 W/(m K), which is left out of the shares of the heat above. Our own correction for the longest sound waves, which phono3py's mesh samples poorly, gives 6% of the conductivity. In grains of 100 nm, whose walls scatter every phonon, it is 0.45 W/(m K), or 96% as much. That includes 0.23 W/(m K) of tunnelling, which was calculated again with the walls' scattering added to the modes' widths. Of the heat in those grains, tunnelling aside, half is carried below 34 cm⁻¹ and nine tenths below 188, and the lowest three branches carry 59%. With tunnelling, the conductivity within such a grain is 0.66 W/(m K) along a, 0.42 along b and 0.28 along c. Tunnelling isn't calculated again for the mean values without four-phonon scattering and with one isotope of each element, but is held at 0.23 W/(m K).", "By the fitted force constants, the lowest optical mode at Γ is 48 cm⁻¹, moving the atoms mostly along b, with 94% of its kinetic energy on Cs; and the lowest mode of the waves that double the cell, at q = (0, 0, 1/2), is 8 cm⁻¹, moving the atoms mostly along b, with 39% of its kinetic energy on Cs, 38% on S (14% on S1 and 13% on S2) and 22% on Mn. Under 40 cm⁻¹ the fit can be off by tens of cm⁻¹, and can hide a weak instability. A mode can be low because its atoms are heavy, so these shares needn't show which atom is held most loosely.", "At 600 K its phonons are strongly damped. Heat then also shifts their frequencies, which is left out, and can change the value by a third or more.", "In its harmonic spectrum, by frozen waves, a mode at Γ or on the zone's boundary is too soft, beside the calculation's noise, to be sure of its frequency or that it's real.", "The remaining notes are on the crystal's structure and ground state.", "The magnetic order is undecided, since the lowest states are too close to rank with confidence."]}, "run_times": {"this_property": ["Drawing of randomly displaced supercells: 1 s on 4 vCPUs (AMD EPYC).", "r²SCAN+rVV10 single point, 146 runs (spin-polarised): from 14 s (30 atoms, 24 k-points) to 2.2 min (50 atoms, 24 k-points) on 16 vCPUs, summing to 1.9 h.", "phono3py and FourPhonon, phonon Boltzmann transport with three-phonon scattering and randomly sampled four-phonon processes, after a fit of force constants to given forces (10 atoms, 891 three-phonon q-points): 6.4 min on 16 vCPUs (AMD EPYC).", "Together these used 32 vCPU-hours."]}}